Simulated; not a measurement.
{"formula": "C10H12MnO4P", "space_group": "P-1", "property": "refractive index and optical absorption", "method": {"name": "r²SCAN+rVV10 by independent particles, moved to HSE06's gap, without excitons, local fields, phonons or spin–orbit coupling", "program": "dft", "known_error": "In our tests on three crystals of molecules or rare-gas atoms the refractive index was 6 to 9% too high, partly because their relaxed cells are denser than the measured ones."}, "notes": ["The onsets rest on HSE06's gap, which is too narrow in such crystals, and leave out excitons, which lower a real edge and so take back much of that error, or reverse it. In our two tests, that gap lay 0.3 and 0.4 eV above the measured edge of absorption.", "Coordinates of k are in the reciprocal axes of the conventional cell.", "The remaining notes are on the crystal's structure and ground state.", "In a crystal of molecules, the gap in r²SCAN+rVV10 was typically 35 to 45% narrower than by G₀W₀ in our tests."], "values": {"refractive_index_at_long_wavelengths": 1.82, "electronic_permittivity": 3.33, "refractive_index_at_589_nm": 1.87, "refractive_index_at_589_nm_by_polarisation": {"at 64° from b": 1.84, "at 35° from b": 1.86, "at 24° from a": 1.89}, "birefringence_at_long_wavelengths": 0.047, "birefringence_at_589_nm": 0.052, "abbe_number": 27, "onset_of_direct_absorption_at_1_per_μm_eV": 4.76, "onset_above_band_gap_eV": 0.36, "onset_of_direct_absorption_at_10_per_μm_eV": 4.81, "direct_absorption_at_589_nm_per_μm": 0, "efficiency_of_an_ideal_solar_cell_0.5_μm_thick_by_direct_absorption_percent": 0.0}, "structure": {"cell": {"a": 8.307, "b": 8.361, "c": 9.504, "alpha": 103.31, "beta": 114.25, "gamma": 102.96}, "sites": [["Mn", "2i", 0.084, 0.404, 0.1624], ["H", "2i", 0.1157, 0.7978, 0.2253], ["H", "2i", 0.1003, 0.8265, 0.5768], ["H", "2i", 0.1599, 0.0903, 0.4961], ["H", "2i", 0.2236, 0.1519, 0.707], ["H", "2i", 0.266, 0.8375, 0.5064], ["H", "2i", 0.3065, 0.9943, 0.0749], ["H", "2i", 0.3633, 0.9634, 0.8691], ["H", "2i", 0.3816, 0.0518, 0.2871], ["H", "2i", 0.3804, 0.7699, 0.7643], ["H", "2i", 0.414, 0.7375, 0.0756], ["H", "2i", 0.4685, 0.337, 0.6724], ["H", "2i", 0.491, 0.1509, 0.5621], ["C", "2i", 0.0195, 0.1857, 0.166], ["C", "2i", 0.0839, 0.529, 0.7844], ["C", "2i", 0.2494, 0.3651, 0.0904], ["C", "2i", 0.2557, 0.4945, 0.3794], ["C", "2i", 0.2433, 0.9029, 0.607], ["C", "2i", 0.2603, 0.0906, 0.6151], ["C", "2i", 0.3906, 0.8002, 0.1769], ["C", "2i", 0.39, 0.9035, 0.7694], ["C", "2i", 0.4107, 0.9905, 0.1893], ["C", "2i", 0.4607, 0.2024, 0.6619], ["P", "2i", 0.1439, 0.673, 0.1177], ["O", "2i", 0.0126, 0.9527, 0.827], ["O", "2i", 0.1833, 0.4776, 0.7478], ["O", "2i", 0.3526, 0.3416, 0.044], ["O", "2i", 0.356, 0.549, 0.5199]], "relaxed_in": "r²SCAN+rVV10", "starting_structure": "a measured one from the Crystallography Open Database"}, "ground_state": {"method": "r²SCAN+rVV10", "program": "dft", "energy_above_hull_meV_per_atom": 284, "magnetic_order": "none"}, "notes_on_the_results": {"notes": ["Every transition is moved up by 1.06 eV, which makes the least direct gap 4.43 eV, as in HSE06. That is also its band gap, to within 0.02 eV.", "The transition across r²SCAN+rVV10's least direct gap, at the zone-boundary point k = (0.5, −0.5, 0), is forbidden or nearly so: its Kane energy 2|p|²/m is under 0.01 eV. The first transition at that point whose mean Kane energy is 1 eV or more lies 1.27 eV higher.", "Direct absorption that is under 1 per μm, but can still matter in a thick piece, begins at the least direct gap of 4.43 eV.", "Some polarisation reaches 1 per μm at 4.76 eV, and each has done so by 5.05 eV. But they don't all reach it at once until 5.50 eV.", "Up to 11 eV, the mean ε₂, smoothed by 0.1 eV, has peaks of 0.70 at 5.1 eV, 7.2 at 6.1 eV, 4.6 at 6.6 eV and 1.1 at 8.3 eV.", "The remaining notes are on the crystal's structure and ground state.", "Its volume ends 9% smaller than in the measured structure from which it began. The calculation leaves out thermal and zero-point expansion."]}, "run_times": {"this_property": ["HSE06 single point with band energies (56 atoms, 12 k-points, bands at 4 k-points): 28 s on 16 vCPUs (AMD EPYC).", "r²SCAN+rVV10 single point with independent-particle optics (56 atoms, 36 k-points, 240 bands, k·p interpolation between the k-points): 81 s on 16 vCPUs (Intel Xeon).", "r²SCAN+rVV10 single point with independent-particle optics (56 atoms, 36 k-points, 1 k-point for the optics, 88 empty bands): 45 s on 16 vCPUs (Intel Xeon).", "Together these used 41 vCPU-minutes."]}}